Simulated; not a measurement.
{"formula": "Sc2ZrSe4", "space_group": "C2/m", "property": "relaxed structure and formation energy", "method": {"name": "r²SCAN", "program": "dft", "known_error": "On compounds other than oxides and halides in our tests, it missed measured formation enthalpies by 0.06 eV per atom and volumes by 1.6% on average. Its competing phases and elements may have used any of our builds. Put on one zero, their energies agreed within 0.13 meV per atom in nine of ten, but about one magnetic run in fifty ended in another state."}, "notes": ["A learned potential took the relaxation's first steps, and DFT finished it. No distortion of lower symmetry was looked for, except any that an order of spins or orbitals brings, so the crystal may be unstable against one.", "The hull is built from a list of measured and predicted phases of these elements, in the same method. Most of those were relaxed by a learned potential and then loosely by DFT, which in a few left the potential's cell as it was.", "In our tests the cohesive energies of 22 transition metals missed by 0.4 eV per atom on average, and a compound carries its elements' errors in proportion.", "The states at the Fermi level are averaged over about 0.1 eV.", "A label such as Se1 counts that element's sites, in the structure's order.", "Our list of phases has no other structure of this formula, so none was compared."], "structure": {"cell": {"a": 14.167, "b": 3.863, "c": 6.786, "beta": 118.3}, "sites": [["Sc", "4i", 0.254, 0, 0.2364], ["Zr", "2a", 0, 0, 0], ["Se", "4i", 0.122, 0, 0.7913], ["Se", "4i", 0.371, 0, 0.7061]], "relaxed_in": "r²SCAN", "before_relaxation": {"source": "a calculated one from the Alexandria database", "space_group": "C2/m", "cell": {"a": 14.258, "b": 3.849, "c": 6.78, "beta": 117.73}, "sites": [["Sc", "4i", 0.2526, 0, 0.2356], ["Zr", "2a", 0, 0, 0], ["Se", "4i", 0.1222, 0, 0.7904], ["Se", "4i", 0.3722, 0, 0.7035]]}}, "values": {"formation_energy_eV_per_atom": -1.791, "energy_above_hull_meV_per_atom": 60, "cohesive_energy_eV_per_atom": 5.2, "band_gap_eV": 0.0, "states_at_fermi_level_per_eV_per_atom": 0.17, "unenhanced_sommerfeld_coefficient_mJ_per_K2_per_mol_of_atoms": 0.39, "density_g_per_cm3": 5.05, "volume_Å3_per_atom": 23.36, "magnetic_order": "none", "dimensions_of_bonding": 3, "is_polar": false, "nearest_neighbours_Å": {"Sc–Se": 2.68, "Zr–Se": 2.7}, "neighbours": {"Sc": "6 Se at 2.68 to 2.81 Å and 1 Zr at 3.17 Å [ScSe₆ octahedron, angles 85 to 93°]", "Zr": "6 Se (2 at 2.70 and 4 at 2.76 Å) and 2 Sc at 3.17 Å [ZrSe₆ octahedron]", "Se1": "3 Sc (2 at 2.68 and 1 at 2.70 Å) and 1 Zr at 2.70 Å", "Se2": "2 Zr at 2.76 Å and 3 Sc (2 at 2.77 and 1 at 2.81 Å)"}, "shortest_distances_of_other_pairs_Å": {"Sc–Sc": 3.7, "Zr–Zr": 3.86}, "lowest_mixture_of_other_formulas": [{"formula": "Sc2Se3", "space_group": "Fddd", "share_of_atoms": 0.714, "formation_energy_eV_per_atom": -1.97, "structure_is_from": "the Materials Project"}, {"formula": "ZrSe", "space_group": "P-6m2", "share_of_atoms": 0.286, "formation_energy_eV_per_atom": -1.554, "structure_is_from": "the Materials Project"}], "energy_above_that_mixture_meV_per_atom": 60}, "notes_on_the_results": {"notes": ["Through its 6 Se, Sc shares a face with 1 Zr, edges with 6 Sc, and corners with 6 Zr. Through its 6 Se, Zr shares faces with 2 Sc, edges with 2 Zr, and corners with 12 Sc.", "The formation energy is relative to hcp Sc (ferromagnetic in r²SCAN, unlike the real metal; the moments lower that metal by about 40 meV per Sc atom), ω-Zr (lower in r²SCAN than its usual form) and trigonal Se.", "No lower state came from starting with parallel or opposed spins.", "It has no gap, as the valence and conduction bands overlap, by at least 0.31 eV."]}, "run_times": {"relaxation_and_ground_state": ["The learned potential PET-MAD, first guess at the structure, which DFT may not use (7 atoms): 10 s on 4 vCPUs (Intel Xeon).", "r²SCAN single point, 8 runs (7 atoms): from 5 s (240 k-points, light settings) to 26 s (512 k-points) on 4 vCPUs (AMD EPYC), summing to 1.9 min.", "r²SCAN single point, 4 runs (14 atoms, spin-polarised, light settings): from 11 s (120 k-points) to 15 s (96 k-points) on 16 vCPUs (AMD EPYC), summing to 54 s.", "r²SCAN relaxation (7 atoms, 240 k-points, 6 steps): 13 s on 16 vCPUs (AMD EPYC).", "r²SCAN single point with band energies, 2 runs (7 atoms, 288 k-points): 14 s (bands at 372 k-points) and 28 s (bands at 1,448 k-points) on 16 vCPUs (AMD EPYC).", "r²SCAN single point with band energies, 2 runs (7 atoms, 288 k-points): 8 s (bands at 30 k-points) and 18 s (bands at 15 k-points) on 4 vCPUs (AMD EPYC).", "Together these used 39 vCPU-minutes."]}}